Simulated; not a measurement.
{"formula": "Tc", "space_group": "P6_3/mmc", "property": "sound speeds, the Debye temperature, and rough estimates of the thermal conductivity", "method": {"name": "Christoffel's equation for sound, starting from the crystal as relaxed in revPBE+D3", "program": "dft", "run_in": "revPBE+D3", "by_quantity": ["Debye temperature, longitudinal speed of sound, transverse speed of sound: revPBE+D3, from the elastic constants"], "in_general": "The elastic constants, from strained cells in the ground state's own method, give the speeds and the Debye temperature. Cahill's model gives the conductivity of a glass, and Slack's formula a rough one for the crystal, with no scattering calculated and the anharmonicity guessed from Poisson's ratio. In our test on 51 measured crystals, with r²SCAN's elastic constants, Slack's was typically off by a factor of 2.6, either way. The ground state's own program gives the stresses. Our own scripts fit the elastic constants to them, and apply the published formulas."}, "structure": {"cell": {"a": 2.718, "c": 4.35}, "sites": [["Tc", "2c", "1/3", "2/3", 0.25]], "relaxed_in": "revPBE+D3", "starting_structure": "a measured one from the Crystallography Open Database"}, "values": {"longitudinal_sound_speed_of_a_polycrystal_in_km/s": 6.77, "shear_sound_speed_of_a_polycrystal_in_km/s": 3.66, "Debye_mean_of_the_sound_speeds_in_km/s": 4.08, "highest_sound_speed_in_any_direction_in_km/s": 7.2, "lowest_sound_speed_in_any_direction_in_km/s": 3.54, "acoustic_impedance_of_a_polycrystal_in_MRayl": 79.1, "Debye_temperature_from_the_elastic_constants_in_K": 505, "least_lattice_thermal_conductivity_at_300_K_by_Cahill's_model_in_W/(m_K)": 1.13, "lattice_thermal_conductivity_at_300_K_by_Slack's_formula_in_W/(m_K)": null}, "notes_on_the_results": {"notes": ["Sound, from the elastic constants by the DFT code's revPBE+D3: in a polycrystal 6.77 km/s lengthwise and 3.66 in shear, from a bulk modulus of 326 GPa, a shear modulus of 157 GPa and a density of 11.68 g/cm³. Its acoustic impedance is 79.1 MRayl.", "The three waves' speeds in km/s are 6.79, 3.54 and 3.54 along a; 7.20, 3.54 and 3.54 along c. Over all directions they range from 3.54 to 7.20.", "Debye temperature: 505 K, from a mean speed of 4.08 km/s, which is over the single crystal's directions and weights the slowest waves most.", "Cahill's model gives 1.13 W/(m K) at 300 K for the conductivity that its lattice would have as a glass, which is roughly the least that it could have.", "In revPBE+D3 it is a metal, whose electrons carry and scatter heat, so Slack's estimate is left out."]}, "run_times": {"this_calculation": ["revPBE+D3 relaxation in a fixed cell for the elastic constants, 2 runs (2 atoms, 17,100 k-points, 1 step): 7 to 8 s each on 4 vCPUs (AMD EPYC).", "revPBE+D3 relaxation in a fixed cell for the elastic constants, 2 runs (2 atoms, 17,100 k-points): 34 s (6 steps) and 66 s (10 steps) on 16 vCPUs (AMD EPYC).", "Together these used 28 vCPU-minutes."]}}